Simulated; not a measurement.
{"formula": "InHfRuO6", "space_group": "P4_2nm", "property": "electric field gradients and quadrupole couplings", "method": {"name": "r²SCAN", "program": "dft", "known_error": "In our tests on 74 crystals, none a known magnet or with a U, 83 quadrupole couplings lay typically 10% from the measured ones, but small ones can be far off, and in four salts with nearly degenerate d orbitals Fe's Mössbauer splittings were mostly 1.6 to 3 times too large."}, "notes": ["The gradients are for atoms at rest. Vzz is the tensor's principal value of largest size. A coupling is the size of eQVzz/h, for the isotope's tabulated quadrupole moment Q (Stone, IAEA, INDC(NDS)-0833, 2021). A site's number counts its element's sites in the structure's order.", "Spin–orbit coupling is left out, which can move the gradients at and beside In and Hf. In our tests it moved some heavy elements' by next to nothing, and Bi's in Bi₂Se₃ by over half.", "The gradients are those of the magnetic state, whose order, uneven filling of the orbitals or slight distortion can give a site a gradient or an asymmetry that the structure's symmetry forbids. Where it makes a site's atoms differ, the largest is given. An NQR line leaves out the hyperfine field of that order, which would split it.", "The remaining notes are on the crystal's structure and ground state.", "The magnetic orders were compared without spin–orbit coupling, which is strong on Ru, and can change which is lowest.", "r²SCAN can choose the wrong magnetic order, or give one to a crystal that really has none."], "caution": "Some of these results are doubtful; see the notes after them.", "structure": {"cell": {"a": 4.781, "c": 9.498}, "sites": [["In", "2a", 0, 0, 0], ["Hf", "2a", 0, 0, 0.3314], ["Ru", "2a", 0, 0, 0.6657], ["O", "4c", 0.1851, 0.1851, 0.5073], ["O", "4c", 0.1933, 0.1933, 0.8178], ["O", "4c", 0.2111, 0.2111, 0.1726]], "relaxed_in": "r²SCAN", "starting_structure": "a calculated one from the Alexandria database"}, "values": {"sites": {"In": {"Vzz_1e21_V_per_m2": 4.86, "asymmetry": 0.09, "Vzz_axis": "at right angles to c", "isotope": "115In", "quadrupole_coupling_size_MHz": 90.8, "highest_NQR_line_MHz": 15.1}, "Hf": {"Vzz_1e21_V_per_m2": 11.2, "asymmetry": 0.35, "isotope": "177Hf", "quadrupole_coupling_size_MHz": 915, "highest_NQR_line_MHz": 194}, "Ru": {"Vzz_1e21_V_per_m2": -2.27, "asymmetry": 0.99, "isotope": "101Ru", "quadrupole_coupling_size_MHz": 25.2, "highest_NQR_line_MHz": 6.69}, "O1": {"Vzz_1e21_V_per_m2": 7.16, "asymmetry": 0.61, "isotope": "17O", "quadrupole_coupling_size_MHz": 4.43, "highest_NQR_line_MHz": 1.25}, "O2": {"Vzz_1e21_V_per_m2": -6.34, "asymmetry": 0.95, "isotope": "17O", "quadrupole_coupling_size_MHz": 3.92, "highest_NQR_line_MHz": 1.05}, "O3": {"Vzz_1e21_V_per_m2": 7.87, "asymmetry": 0.67, "isotope": "17O", "quadrupole_coupling_size_MHz": 4.87, "highest_NQR_line_MHz": 1.36}}}, "ground_state": {"method": "r²SCAN", "program": "dft", "energy_above_hull_meV_per_atom": 42, "magnetic_order": "antiferromagnetic"}, "notes_on_the_results": {"notes": ["Among the atoms of In, Vzz lies along 2 different directions.", "By Löwdin's projections, In's p orbital along the axis of Vzz holds 0.37 electrons, and the two across it 0.41 each on average. These counts move charge from anions to cations, so they compare only between sites with like neighbours, and to about 0.03 electron. In our tests an imbalance of under 0.2 electron followed the gradient poorly.", "Where the asymmetry is near 1, Vzz's sign and axis say little.", "The remaining notes are on the crystal's structure and ground state.", "Without a U, the gap in r²SCAN of a compound with moments on an open d shell can be several times too narrow."]}, "run_times": {"this_property": ["r²SCAN single point with electric field gradients (36 atoms, 100 k-points, spin-polarised): 35 s on 16 vCPUs (AMD EPYC).", "r²SCAN single point (36 atoms, 100 k-points, spin-polarised): 48 s on 16 vCPUs (AMD EPYC).", "Together these used 22 vCPU-minutes."]}}